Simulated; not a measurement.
{"series": "Exchange of Me in ReO3Me with a co-reactant, in the gas", "what_changes": "the co-reactant", "about": "These values are gathered from the members' own records, and the series may have further members that aren't given here. A pair of members is compared in the methods that have both. The methods disagree on it if two put it in opposite orders, each by more than any stated margin, and it's otherwise too close to tell if one is within that margin. Signs are counted likewise. A percentage is null where the mean size is within the margin. Agreement between methods doesn't show that they're right.", "quantities": [{"quantity": "the reaction's enthalpy at 298 K, in kJ/mol", "methods_and_checks": ["Single points, in Gaussian bases, on PBE0-D3(BJ) structures, with shared vibrational and spin–orbit terms. CCSD(T) is in a triple-zeta basis, with MP2's correction to quadruple zeta. A member may never have been made. The check that follows covers only the members that are marked as within it. On 30 measured exchange enthalpies (nearly all the mean, per ligand, of replacing all of a centre's halides, methyls or hydrides with HF or water), ωB97M-V is off by a mean of 5 kJ/mol (11%), and passes the marks that were set beforehand."], "members": [{"member": "HF, which leaves F on the centre and gives H–Me", "ωB97M-V": -56.3, "PBE0-D3(BJ)": -55.5, "r²SCAN-D4": -76.3, "ωB97M(2)": -59.8, "CCSD(T)": -54.4}, {"member": "NH3, which leaves NH2 on the centre and gives H–Me", "ωB97M-V": -35.9, "PBE0-D3(BJ)": -40.0, "r²SCAN-D4": -48.4, "ωB97M(2)": -38.3, "CCSD(T)": -36.9}, {"member": "H2O, which leaves OH on the centre and gives H–Me", "ωB97M-V": -46.3, "PBE0-D3(BJ)": -48.5, "r²SCAN-D4": -63.8, "ωB97M(2)": -50.0, "CCSD(T)": -47.1}], "agreement": {"margin": 4.0, "all methods": {"on_each_member's_sign": {"agree": 3, "disagree": 0}, "on_each_pair's_order": {"agree": 3, "disagree": 0}}, "PBE0-D3(BJ) against ωB97M-V": {"on_each_member's_sign": {"agree": 3, "disagree": 0}, "on_each_pair's_order": {"agree": 3, "disagree": 0}, "mean_difference": -1.83, "mean_absolute_difference_as_percent_of_the_mean_size": 5.1, "mean_absolute_difference_in_changes_between_members_as_percent_of_their_mean_size": 24.0}, "r²SCAN-D4 against ωB97M-V": {"on_each_member's_sign": {"agree": 3, "disagree": 0}, "on_each_pair's_order": {"agree": 3, "disagree": 0}, "mean_difference": -16.7, "mean_absolute_difference_as_percent_of_the_mean_size": 36.1, "mean_absolute_difference_in_changes_between_members_as_percent_of_their_mean_size": 36.8}, "ωB97M(2) against ωB97M-V": {"on_each_member's_sign": {"agree": 3, "disagree": 0}, "on_each_pair's_order": {"agree": 3, "disagree": 0}, "mean_difference": -3.2, "mean_absolute_difference_as_percent_of_the_mean_size": 6.9, "mean_absolute_difference_in_changes_between_members_as_percent_of_their_mean_size": 6.4}, "CCSD(T) against ωB97M-V": {"on_each_member's_sign": {"agree": 3, "disagree": 0}, "on_each_pair's_order": {"agree": 3, "disagree": 0}, "mean_difference": 0.0333, "mean_absolute_difference_as_percent_of_the_mean_size": 2.7, "mean_absolute_difference_in_changes_between_members_as_percent_of_their_mean_size": 14.2}}}, {"quantity": "the saddle point's enthalpy over the separate reactants at 298 K, in kJ/mol", "methods_and_checks": ["Single points, in Gaussian bases, on PBE0-D3(BJ) structures, with shared vibrational and spin–orbit terms. CCSD(T) is in a triple-zeta basis, with MP2's correction to quadruple zeta. A member may never have been made. The check that follows covers only the members that are marked as within it. A check on 9 measured activation energies (of β-hydride elimination from alkyls of B, Al and Ga, and of the decay of SiH4, Si2H6 and GeH4) missed its marks, as only 5 gave a saddle in PBE0. With ωB97M-V added for such saddles, 9 of the same cases give one, and ωB97M-V is off by a mean of 10 kJ/mol (6.3%), and most on Si2H6, whose saddle lies under its products. Its changes between like molecules are 83% off, and too few are clear for a verdict. Any complex of the two reactants isn't calculated here. Where a Lewis acid meets a base such as NH3 or H2O, the barrier from their complex can be higher by 100 kJ/mol or more."], "members": [{"member": "HF, which leaves F on the centre and gives H–Me", "ωB97M-V": 139.7, "PBE0-D3(BJ)": 127.3, "r²SCAN-D4": 104.9, "ωB97M(2)": 128.9, "CCSD(T)": 138.7}, {"member": "NH3, which leaves NH2 on the centre and gives H–Me", "ωB97M-V": 177.3, "PBE0-D3(BJ)": 155.5, "r²SCAN-D4": 144.0, "ωB97M(2)": 165.1, "CCSD(T)": 168.6}, {"member": "H2O, which leaves OH on the centre and gives H–Me", "ωB97M-V": 156.9, "PBE0-D3(BJ)": 139.8, "r²SCAN-D4": 122.6, "ωB97M(2)": 145.8, "CCSD(T)": 151.7}], "agreement": {"margin": 4.0, "all methods": {"on_each_member's_sign": {"agree": 3, "disagree": 0}, "on_each_pair's_order": {"agree": 3, "disagree": 0}}, "PBE0-D3(BJ) against ωB97M-V": {"on_each_member's_sign": {"agree": 3, "disagree": 0}, "on_each_pair's_order": {"agree": 3, "disagree": 0}, "mean_difference": -17.1, "mean_absolute_difference_as_percent_of_the_mean_size": 10.8, "mean_absolute_difference_in_changes_between_members_as_percent_of_their_mean_size": 25.0}, "r²SCAN-D4 against ωB97M-V": {"on_each_member's_sign": {"agree": 3, "disagree": 0}, "on_each_pair's_order": {"agree": 3, "disagree": 0}, "mean_difference": -34.1, "mean_absolute_difference_as_percent_of_the_mean_size": 21.6, "mean_absolute_difference_in_changes_between_members_as_percent_of_their_mean_size": 4.0}, "ωB97M(2) against ωB97M-V": {"on_each_member's_sign": {"agree": 3, "disagree": 0}, "on_each_pair's_order": {"agree": 3, "disagree": 0}, "mean_difference": -11.4, "mean_absolute_difference_as_percent_of_the_mean_size": 7.2, "mean_absolute_difference_in_changes_between_members_as_percent_of_their_mean_size": 3.7}, "CCSD(T) against ωB97M-V": {"on_each_member's_sign": {"agree": 3, "disagree": 0}, "on_each_pair's_order": {"agree": 3, "disagree": 0}, "mean_difference": -4.97, "mean_absolute_difference_as_percent_of_the_mean_size": 3.1, "mean_absolute_difference_in_changes_between_members_as_percent_of_their_mean_size": 20.5}}}]}